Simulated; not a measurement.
{"formula": "Cs4Rb3AgCl8", "space_group": "C2/m", "property": "spin–orbit splittings at the band edges", "method": {"name": "r²SCAN with spin–orbit coupling", "program": "dft", "known_error": "In our tests on 11 semiconductors with no atom heavier than tellurium, r²SCAN's split-off energies were typically 5% under the measured ones (in Carrier and Wei, arXiv:cond-mat/0403409), while its gaps are usually too narrow, and its spin splittings have had only one test against measurement (Sakano et al., arXiv:1205.3005)."}, "notes": ["The bands, and so the gap, were made self-consistent with spin–orbit coupling, with no atom moved.", "The crystal has an inversion, which with time reversal keeps every level twofold, so no band's spins are split.", "Coordinates of k are in the reciprocal axes of the conventional cell.", "The remaining notes are on the crystal's structure and ground state.", "r²SCAN+rVV10 puts Cu's and Ag's filled d levels too high, so such a compound's gap is typically 1 to 2 eV too narrow, and can close."], "structure": {"cell": {"a": 16.31, "b": 9.215, "c": 9.373, "beta": 125.67}, "sites": [["Cs", "2a", 0, 0, 0], ["Cs", "2b", 0, 0.5, 0], ["Cs", "4f", 0.25, 0.25, 0.5], ["Rb", "2c", 0, 0, 0.5], ["Rb", "4e", 0.25, 0.25, 0], ["Ag", "2d", 0, 0.5, 0.5], ["Cl", "4i", 0.259, 0, 0.2478], ["Cl", "4i", 0.244, 0, 0.756], ["Cl", "8j", 0.0052, 0.2762, 0.719]], "relaxed_in": "r²SCAN+rVV10", "starting_structure": "a calculated one from the Alexandria database"}, "values": {"r²SCAN_gap_without_the_coupling_eV": 3.71, "r²SCAN_gap_with_the_coupling_eV": 3.68, "valence_top_at": "zone-boundary point k = (1, 0, −0.5)", "conduction_bottom_at": "Γ", "valence_spin_splitting_meV": 0, "valence_spin_splitting_coefficient_α_eV_Å": 0, "conduction_spin_splitting_meV": 0, "conduction_spin_splitting_coefficient_α_eV_Å": 0}, "ground_state": {"method": "r²SCAN+rVV10", "program": "dft", "energy_above_hull_meV_per_atom": 72, "magnetic_order": "none"}, "notes_on_the_results": {"notes": ["Without the coupling, neither edge is a threefold level that lies clear of the other bands, so no split-off energy is given."]}, "run_times": {"this_property": ["r²SCAN single point (16 atoms, 16 k-points): 18 s on 4 vCPUs (Intel Xeon).", "r²SCAN single point (16 atoms, 72 k-points): 17 s on 16 vCPUs (Intel Xeon).", "r²SCAN single point with band energies, 2 runs (16 atoms, 16 k-points): 12 s (bands at 35 k-points) and 14 s (bands at 66 k-points) on 16 vCPUs (Intel Xeon).", "r²SCAN+SOC single point with band energies (16 atoms, 16 k-points, with a search for the band edges over many further k-points): 36 s on 16 vCPUs (Intel Xeon).", "Together these used 22 vCPU-minutes."]}}